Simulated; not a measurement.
{"formula": "MgZn3S4", "space_group": "P-43m", "property": "vacancy", "of": {"defect": "Mg vacancy", "charge": 0}, "method": {"name": "r²SCAN supercell, relaxed in a fixed cell", "program": "dft", "known_error": "In 25 pure metals the vacancy's energy was 0.3 eV from the measured one on average and up to 1.1 eV off, and five vacancies other than O's in compounds with a gap were 0.2 to 1.1 eV too low; no alloy or metallic compound was checked, and of magnetic compounds only two oxides, whose O vacancies were 0.3 and 0.9 eV too high."}, "notes": ["It is in a supercell of 64 atoms that repeats every 10.9 Å.", "In the compound the chemical potential of Mg is at most its element's, and wherever it is lower, the vacancy costs less by as much.", "Only the neutral defect was calculated, though in a crystal with a gap a charged one may cost less.", "The remaining notes are on the crystal's structure and ground state.", "The gap in r²SCAN is typically 20 to 30% too narrow, by our tests."], "caution": "Some of these results are doubtful; see the notes after them.", "values": {"formation_energy_with_its_atom_put_in_its_element_eV": 5.96, "element_as": "hcp Mg (space group P6_3/mmc)", "change_of_net_moment_muB": 0.0}, "structure": {"cell": {"a": 5.458}, "sites": [["Mg", "1a", 0, 0, 0], ["Zn", "3c", 0, 0.5, 0.5], ["S", "4e", 0.2562, 0.2562, 0.2562]], "relaxed_in": "r²SCAN", "starting_structure": "a calculated one from the Materials Project"}, "ground_state": {"method": "r²SCAN", "program": "dft", "energy_above_hull_meV_per_atom": 19, "magnetic_order": "none"}, "notes_on_the_results": {"notes": ["With no atom moved, it would take 6.33 eV in a run without spin, and perhaps far less with spin.", "Relaxing moves the nearest atoms: 4 S by 0.12 to 0.54 Å inwards. The only distance that shortens by 0.4 Å or more, to under 3.6 Å, is S–S, from 3.96 to 2.13 Å.", "The crystal's gap in r²SCAN is 2.94 eV, and the vacancy leaves 2.0 empty states in it, about 2.6 eV above the valence band. Its filled levels lie up to about 0.3 eV above the valence band.", "A learned potential (PET-OMat) gave DFT its first guess, and found no other low minimum by pushing the atoms around this vacancy. A further starting structure for DFT had a new bond between two of the vacancy's anions. That gave the lowest form. Also relaxed: the same site from its first guess, 0.13 eV higher (its largest move is S's 0.09 Å)."]}, "run_times": {"this_property": ["The learned potential PET-OMat, relaxations of a supercell with a vacancy (63 atoms, 1 defect position): 28 s on 16 vCPUs (AMD EPYC).", "r²SCAN relaxation in a fixed cell, 4 runs (4 k-points): from 14 s (64 atoms, 5 steps) to 24 s (63 atoms, 7 steps) on 16 vCPUs, summing to 69 s.", "r²SCAN single point, 4 runs (63 atoms, 4 k-points): from 21 s to 53 s (spin-polarised) on 4 vCPUs (Intel Xeon), summing to 2.8 min.", "r²SCAN single point, 6 runs (63 atoms): from 20 s (4 k-points, spin-polarised) to 80 s (3×3×3 k-mesh) on 16 vCPUs, summing to 3.9 min.", "r²SCAN single point, 2 runs (8 atoms): 5 s (32 k-points) and 5 s (6×6×6 k-mesh) on 4 vCPUs (Intel Xeon 6975P-C).", "Together these used 1.7 vCPU-hours.", "Its runs, timed or not, include those on the perfect crystal, but not any shared ones behind its element's energy."]}}